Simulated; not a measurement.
{"formula": "Tl2MnBr5", "space_group": "Cm", "property": "Bader charges", "method": {"name": "r²SCAN+U+rVV10 (U = 1.7 eV on Mn), with Bader's analysis of the density", "program": "our DFT code", "known_error": "In our tests on over 100 crystals, our DFT code's and VASP's mean charges of an element differed by 0.01 e in the median, and by about 0.3 e at most, in perchlorates, where our DFT code's match a calculation with all the electrons."}, "notes": ["A Bader charge is not an oxidation state: in a salt it's usually smaller, and in an alloy it also counts how the atoms share the space.", "Our own script averages the atoms' charges, and gives any maximum of the density on a bond between two like atoms of a non-metal or metalloid to those atoms.", "The values leave out spin–orbit coupling.", "The remaining notes are on the crystal's structure and ground state.", "In our tests on five chlorides and bromides, the gap in r²SCAN with a U was up to 1.5 eV too narrow.", "r²SCAN+U+rVV10 can choose the wrong magnetic order, or give one to a crystal that really has none."], "structure": {"cell": {"a": 11.669, "b": 7.47, "c": 7.697, "beta": 128.66}, "sites": [["Tl", "2a", 0, 0, 0], ["Tl", "2a", 0.4981, 0, 0.4499], ["Mn", "2a", 0.2217, 0, 0.6822], ["Br", "2a", 0.9509, 0, 0.3828], ["Br", "4b", 0.2413, 0.2307, 0.9299], ["Br", "4b", 0.2826, 0.232, 0.5215]], "relaxed_in": "r²SCAN+U+rVV10 (U = 1.7 eV on Mn)", "starting_structure": "a calculated one from the Open Quantum Materials Database"}, "values": {"mean_charges_e": {"Tl": 0.73, "Mn": 1.37, "Br": -0.57}, "mean_basin_volumes_Å3": {"Tl": 32.6, "Mn": 12.2, "Br": 34.7}}, "ground_state": {"method": "r²SCAN+U+rVV10", "program": "our DFT code", "energy_above_hull_meV_per_atom": 93, "magnetic_order": "ferromagnetic"}, "notes_on_the_results": {"notes": ["The basins leave out 4% of the cell, where the density is under 0.001 electrons per bohr³.", "The remaining notes are on the crystal's structure and ground state.", "The crystal's relaxation began in space group I4mm with 8 atoms in the primitive cell, and didn't keep that symmetry."]}, "run_times": {"this_property": ["Our DFT code, r²SCAN+U+rVV10 single point with Bader charges (32 atoms, 64 k-points, spin-polarised): 8.4 min on 16 vCPUs (Intel Xeon)."]}}